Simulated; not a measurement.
{"formula": "GeV4S8", "space_group": "F-43m", "property": "Bader charges", "method": {"name": "r²SCAN, with Bader's analysis of the density", "program": "our DFT code", "known_error": "In our tests on over 100 crystals, our DFT code's and VASP's mean charges of an element differed by 0.01 e in the median, and by about 0.3 e at most, in perchlorates, where our DFT code's match a calculation with all the electrons."}, "notes": ["A Bader charge is not an oxidation state: in a salt it's usually smaller, and in an alloy it also counts how the atoms share the space.", "Our own script averages the atoms' charges, and gives any maximum of the density on a bond between two like atoms of a non-metal or metalloid to those atoms.", "The remaining notes are on the crystal's structure and ground state.", "r²SCAN can choose the wrong magnetic order, or give one to a crystal that really has none."], "caution": "The crystal's structure or ground state is in some doubt; see the notes after the results.", "values": {"mean_charges_e": {"Ge": 1.36, "V": 1.48, "S": -0.91}, "mean_basin_volumes_Å3": {"Ge": 14.0, "V": 9.4, "S": 22.9}}, "structure": {"cell": {"a": 9.794}, "sites": [["Ge", "4a", 0, 0, 0], ["V", "16e", 0.3925, 0.3925, 0.3925], ["S", "16e", 0.134, 0.134, 0.134], ["S", "16e", 0.6261, 0.6261, 0.6261]], "relaxed_in": "r²SCAN", "starting_structure": "a calculated one from the Materials Project"}, "ground_state": {"method": "r²SCAN", "program": "our DFT code", "energy_above_hull_meV_per_atom": 4, "magnetic_order": "antiferromagnetic", "kind_of_order_is_decided_in_this_method": false}, "notes_on_the_results": {"notes": ["The remaining notes are on the crystal's structure and ground state.", "The magnetic order is undecided, since the states that were compared may fill their orbitals differently.", "In its magnetic order, a distortion strains the crystal by up to 0.9% and shifts atoms by up to 0.03 Å, which is averaged out in the structure that is given.", "Calculated moments can open a gap as narrow as this crystal's in one that is really a metal, as r²SCAN's do in TaSe₂, though a real gap may also be wider."]}, "run_times": {"this_property": ["Our DFT code, r²SCAN single point with Bader charges (26 atoms, 108 k-points, spin-polarised): 79 s on 16 vCPUs (Intel Xeon)."]}}